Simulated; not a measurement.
{"formula": "Ba2CaO2I2", "space_group": "I4/mmm", "property": "relaxed structure and formation energy", "method": {"name": "r²SCAN+rVV10", "program": "dft"}, "notes": ["A learned potential took the relaxation's first steps, and DFT finished it. No distortion of lower symmetry was looked for, except any that an order of spins or orbitals brings, so the crystal may be unstable against one.", "The values with spin–orbit coupling rest on a further run, with no atom moved. All the others leave it out.", "The hull is built from a list of measured and predicted phases of these elements, in the same method. Most of those were relaxed by a learned potential and then loosely by DFT, which in a few left the potential's cell as it was.", "The formation energy is relative to bcc Ba, fcc Ca, O₂ molecules and solid I₂.", "Our list of phases has no other structure of this formula, so none was compared.", "The gap in r²SCAN+rVV10 is typically 20 to 30% too narrow, by our tests."], "structure": {"cell": {"a": 4.561, "c": 18.028}, "sites": [["Ba", "4e", 0, 0, 0.4061], ["Ca", "2a", 0, 0, 0], ["O", "4c", 0, 0.5, 0], ["I", "4e", 0, 0, 0.1799]], "relaxed_in": "r²SCAN+rVV10", "before_relaxation": {"source": "a calculated one from the Alexandria database", "space_group": "I4/mmm", "cell": {"a": 4.601, "c": 19.539}, "sites": [["Ba", "4e", 0, 0, 0.4113], ["Ca", "2a", 0, 0, 0], ["O", "4c", 0, 0.5, 0], ["I", "4e", 0, 0, 0.1709]]}}, "values": {"formation_energy_eV_per_atom": -2.657, "energy_above_hull_meV_per_atom": 70, "cohesive_energy_eV_per_atom": 4.84, "band_gap_eV": 3.53, "gap_is_direct": false, "least_direct_gap_eV": 3.57, "density_g_per_cm3": 5.32, "volume_Å3_per_atom": 26.79, "magnetic_order": "none", "formation_energy_with_spin_orbit_eV_per_atom": -2.649, "band_gap_with_spin_orbit_eV": 3.47, "least_direct_gap_with_spin_orbit_eV": 3.55, "dimensions_of_bonding": 3, "is_polar": false, "nearest_neighbours_Å": {"Ca–O": 2.28, "Ba–O": 2.84, "Ca–I": 3.24}, "neighbours": {"Ba": "4 O at 2.84 Å, 1 Ba at 3.39 Å, 5 I (4 at 3.58 and 1 at 4.08 Å) and 4 Ca at 3.64 Å", "Ca": "4 O at 2.28 Å and 2 I at 3.24 Å [CaO₄I₂ octahedron]", "O": "2 Ca at 2.28 Å (180° apart) and 4 Ba at 2.84 Å", "I": "1 Ca at 3.24 Å and 5 Ba (4 at 3.58 and 1 at 4.08 Å)"}, "lowest_mixture_of_other_formulas": [{"formula": "Ba2OI2", "space_group": "Ibam", "share_of_atoms": 0.714, "formation_energy_eV_per_atom": -2.505, "structure_is_from": "the Materials Project"}, {"formula": "CaO", "space_group": "Fm-3m", "share_of_atoms": 0.286, "formation_energy_eV_per_atom": -3.28, "structure_is_from": "the Materials Project"}], "energy_above_that_mixture_meV_per_atom": 70}, "notes_on_the_results": {"notes": ["Through its 4 O and 5 I, Ba shares faces with 5 Ba and 4 Ca, edges with 4 Ba, and corners with 8 Ba and 1 Ca. Through its 4 O and 2 I, Ca shares faces with 8 Ba, and corners with 2 Ba and 4 Ca (Ca–O–Ca 180°).", "The crystal's strongest bonds, judged by their lengths, formed layers before its relaxation, and now form a three-dimensional network. A bond that joins them, Ba–I, has shortened from 4.70 to 4.08 Å.", "No moments survive from a start with parallel spins.", "The band gap is indirect, from Γ to the zone-boundary point k = (0, 0, 1). The least direct gap lies at the zone-boundary point k = (0, 0, 1). Here k is in the reciprocal axes of the conventional cell."], "on_the_method": {"known_error": "On compounds with a large volume per atom in our tests, it missed measured formation enthalpies by 0.06 eV per atom and volumes by 1.7% on average. Its competing phases and elements may have used any of our builds. Put on one zero, their energies agreed within 0.13 meV per atom in nine of ten, but about one magnetic run in fifty ended in another state."}}, "run_times": {"relaxation_and_ground_state": ["The learned potential PET-MAD, first guess at the structure, which DFT may not use (7 atoms): 18 s on 4 vCPUs (AMD EPYC).", "r²SCAN+rVV10 single point, 2 runs (7 atoms): 5 s (36 k-points) and 12 s (75 k-points, spin-polarised) on 4 vCPUs (Intel Xeon).", "r²SCAN+rVV10 relaxation (7 atoms, 75 k-points, 7 steps): 17 s on 4 vCPUs (Intel Xeon).", "r²SCAN+rVV10 relaxation (7 atoms, 243 k-points, 2 steps): 6 s on 16 vCPUs (Intel Xeon).", "r²SCAN+rVV10 single point with band energies, 2 runs (7 atoms, 75 k-points): 9 s (bands at 6 k-points) and 11 s (bands at 55 k-points) on 4 vCPUs (Intel Xeon).", "r²SCAN+rVV10+SOC single point with band energies (7 atoms, 36 k-points, bands at 10 k-points): 14 s on 4 vCPUs (Intel Xeon).", "Together these used 7.3 vCPU-minutes."]}}